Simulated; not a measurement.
{"formula": "PrScO3", "space_group": "Pnma", "property": "the electronic and static permittivities, Born charges and optical vibrations at Γ", "method": {"name": "the dielectric response, starting from the crystal as relaxed in HSE06", "program": "our DFT code", "run_in": "HSE06", "by_quantity": ["birefringence: HSE06, of the electrons alone, at long wavelengths; in size", "refractive index: HSE06, of the electrons alone, at long wavelengths"], "in_general": "Perturbation theory gives the electronic permittivity and, except in most magnets, the Born charges. Where it can't take the ground state's functional, another stands in. Harmonic vibrations give the ions' part. Against measurements, r²SCAN's electronic permittivity was typically 5% off (HSE06's 2%), at worst 31% high or 66% low, and the top frequency 3%. Across 120 crystals, r²SCAN's static permittivity was typically 4% off below 20, and 21% above. Our DFT code gives the electrons' response and force constants. A repeat uses VASP. Our own scripts take slopes where runs give only forces or Berry phases, impose symmetry and sum rules, find the modes, and apply Gonze and Lee's formulas.", "caveats": ["Our DFT code calculated the response to a field and the vibrations at Γ by perturbation theory in HSE06, for the relaxed crystal. The force constants come from a coarser k-mesh than usual, and are corrected by the change that r²SCAN shows between the two. The field's k-mesh was a little too coarse. So the response is corrected by two thirds of the change that r²SCAN shows from that mesh to a converged one, since HSE06's electronic permittivity changed by about that share in our tests.", "Our PAW files hold the 4f electrons of Pr in the core, as those of a trivalent ion, so its 4f moments and levels are left out unless a method treats that shell by name."]}, "structure": {"cell": {"a": 5.805, "b": 8.041, "c": 5.606}, "sites": [["Pr", "4c", 0.0535, 0.25, 0.4853], ["Sc", "4a", 0, 0, 0], ["O", "4c", 0.4622, 0.25, 0.6038], ["O", "8d", 0.2023, 0.5553, 0.7017]], "relaxed_in": "HSE06", "starting_structure": "a measured one from the Crystallography Open Database"}, "values": {"electronic_permittivity": 4.26, "static_permittivity": 23.3, "refractive_index": 2.065, "birefringence": 0.047, "lowest_optical_vibration_at_Γ_in_cm⁻¹": 93, "highest_vibration_at_Γ_without_the_longitudinal_shift_in_cm⁻¹": 675, "highest_vibration_at_Γ_with_the_longitudinal_shift_in_cm⁻¹": 675}, "notes_on_the_results": {"notes": ["Our DFT code calculated the response to a field and the vibrations at Γ by perturbation theory in HSE06, for the relaxed crystal. The force constants come from a coarser k-mesh than usual, and are corrected by the change that r²SCAN shows between the two. The field's k-mesh was a little too coarse. So the response is corrected by two thirds of the change that r²SCAN shows from that mesh to a converged one, since HSE06's electronic permittivity changed by about that share in our tests. Uncorrected, its mean is 4.24.", "Electronic permittivity ε∞, with the ions held: 4.30 along a, 4.15 along b and 4.35 along c, with a mean of 4.26. Well below the gap and above the vibrations, the mean gives a refractive index of 2.065, and the birefringence is 0.047.", "Born charges in e, as means over directions: Pr +3.97, Sc +3.89, O1 −2.64 (principal values −3.08, −2.82 and −2.00), O2 −2.61 (principal values −3.21, −2.44 and −2.18).", "Static permittivity, with the ions free and the cell held: 21.3 along a, 23.8 along b and 24.8 along c, with a mean of 23.3. Of the 19.0 that the ions add to the mean, 3.58 comes from the vibration at 170 cm⁻¹ (kinetic energy 54% O, 31% Pr and 15% Sc), 3.58 from that at 149 cm⁻¹ (64% O, 23% Pr and 13% Sc) and 2.15 from that at 195 cm⁻¹ (39% O, 37% Pr and 24% Sc). The lowest vibration that adds 0.1 or more is at 108 cm⁻¹ (82% Pr and 13% Sc), and adds 0.20. The polar vibrations' mean frequency, weighted by what each adds and taken over inverse squares, is 203 cm⁻¹.", "Optical vibrations at Γ, without the longitudinal shift, run from 93 to 675 cm⁻¹, and number 57. The lowest one's kinetic energy is 84% Pr and 11% O, and the highest one's 100% O. With the field that a long polar wave brings, the polar vibrations reach 664 cm⁻¹ at most, so the highest frequency is still the 675 of one that isn't polar."]}, "run_times": {"this_calculation": ["Our DFT code, HSE06 DFPT Γ-point phonons with their ground state (20 atoms, 18 k-points): 12 min on 16 vCPUs (AMD EPYC).", "Our DFT code, r²SCAN DFPT Γ-point phonons with their ground state, 2 runs (20 atoms): 78 s (18 k-points) and 2.0 min (36 k-points) on 16 vCPUs (AMD EPYC).", "Our DFT code, HSE06 single point (20 atoms, 12 k-points): 24 s on 16 vCPUs (AMD EPYC).", "Our DFT code, HSE06 DFPT permittivity and Born charges with their ground state (20 atoms, 12 k-points): 4.1 min on 16 vCPUs (AMD EPYC).", "Our DFT code, r²SCAN DFPT permittivity and Born charges with their ground state (20 atoms, 12 k-points): 3.4 min on 4 vCPUs (Intel Xeon).", "Our DFT code, r²SCAN DFPT permittivity and Born charges with their ground state (20 atoms, 36 k-points, 144-point k-mesh for the field's response in a reduced basis): 1.9 min on 16 vCPUs (Intel Xeon).", "Together these used 6.1 vCPU-hours."]}}